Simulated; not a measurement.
{"formula": "WSe2", "space_group": "P6_3/mmc", "property": "relaxed structure and ground state", "method": {"name": "BEEF-vdW", "program": "VASP 6.6.1", "in_general": "The crystal is relaxed with density functional theory in VASP, a plane-wave PAW code, using BEEF-vdW, a nonlocal van der Waals functional that was trained on molecules, solids and surfaces, with spin. DFT starts from a learned potential's guess (PET-MAD or PET-OMat) where that lies near the starting structure, and from the starting structure too where the guess goes far. A few collinear magnetic orders are tried wherever a moment survives, and the relaxation keeps the starting symmetry unless such an order lowers it. All this is at 0 K, for perfectly ordered crystals, without zero-point energy, spin–orbit coupling or a Hubbard U. VASP gives the energies, forces and stresses, and our own optimiser moves the atoms and the cell, with the stress corrected for the finite cutoff."}, "structure": {"cell": {"a": 3.329, "c": 14.092}, "sites": [["W", "2c", "1/3", "2/3", 0.25], ["Se", "4f", "1/3", "2/3", 0.6304]], "relaxed_in": "BEEF-vdW", "starting_structure": "a measured one from the Crystallography Open Database", "before_relaxation": {"space_group": "P6_3/mmc", "cell": {"a": 3.282, "c": 12.96}, "sites": [["W", "2c", "1/3", "2/3", 0.25], ["Se", "4f", "1/3", "2/3", 0.6211]]}}, "values": {"volume_Å3_per_atom": 22.54, "density_g_per_cm3": 8.39, "formation_energy_eV_per_atom": -0.496, "band_gap_eV": 1.31, "least_direct_gap_eV": 1.48, "magnetic_order": "none"}, "measured": ["Measured at an unlisted temperature: a = 3.282 Å and c = 12.960 Å (Schutte et al., Journal of Solid State Chemistry, 1987; COD 9012193). The relaxed volume is 11.9% larger. In the measured cell, the relaxed fractional coordinates put every atom within 0.13 Å of its measured place."], "notes_on_the_results": {"notes": ["Relaxed WSe₂: space group P6_3/mmc, 6 atoms in the primitive cell, 22.54 Å³ per atom, 8.39 g/cm³", "Neighbours: W has 6 Se at 2.56 Å and 6 W at 3.33 Å [WSe₆ trigonal prism]. Se has 3 W at 2.56 Å.", "The strongest bonds, judged by their lengths, form layers, and the shortest contact between those is Se–Se at 4.15 Å.", "DFT ends in this structure both from the starting structure and from a learned potential's guess.", "Formation energy: −0.496 eV per atom, from bcc W (space group Im-3m) and trigonal Se (space group P3_121).", "Magnetism: no moments survive from a start with parallel spins.", "Band gap (BEEF-vdW): 1.31 eV, indirect, from Γ to a point near k = (0.18, 0.18, 0). The least direct gap is 1.48 eV, at K. Here k is in the reciprocal axes of the conventional cell."]}, "run_times": {"this_calculation": ["VASP, BEEF-vdW single point, 2 runs (6 atoms, 72 k-points, spin-polarised, light settings): 27 to 53 s each on 16 vCPUs (AMD EPYC).", "The learned potential PET-OMat, finite-difference Hessian to precondition DFT's relaxation, 4 runs (6 atoms): 8 to 10 s each on 4 vCPUs (AMD EPYC), summing to 35 s.", "VASP, BEEF-vdW relaxation, 4 runs (6 atoms): from 43 s (72 k-points, 4 steps) to 98 s (243 k-points, 3 steps) on 16 vCPUs, summing to 4.5 min.", "VASP, BEEF-vdW single point with band energies (6 atoms, 98 k-points, bands at 81 k-points): 69 s on 16 vCPUs (AMD EPYC).", "Together these used 1.9 vCPU-hours."]}}